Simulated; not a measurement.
{"formula": "Sc2Ir5ZnB2", "space_group": "P4/mbm", "property": "Mössbauer parameters", "of": {"nucleus": "193Ir"}, "method": {"name": "r²SCAN", "program": "dft", "known_error": "These runs use's own PAW data, which differ from the ground state's."}, "notes": ["Spin–orbit coupling is left out, which can move the gradients at and beside Ir. In our tests it moved some heavy elements' by next to nothing, and Bi's in Bi₂Se₃ by over half."], "caution": "Some of these results are doubtful; see the notes after them.", "structure": {"cell": {"a": 9.399, "c": 3.004}, "sites": [["Sc", "4g", 0.1772, 0.6772, 0], ["Ir", "2c", 0, 0.5, 0.5], ["Ir", "8j", 0.069, 0.2168, 0.5], ["Zn", "2a", 0, 0, 0], ["B", "4g", 0.3738, 0.8738, 0]], "relaxed_in": "r²SCAN", "starting_structure": "a calculated one from the Alexandria database"}, "values": {"sites": {"Ir1": {"isomer_shift_mm_per_s": 0.19, "quadrupole_splitting_mm_per_s": 3.06, "Vzz_1e21_V_per_m2": 19.5, "asymmetry": 0.34, "Vzz_axis": "along c"}, "Ir2": {"isomer_shift_mm_per_s": -0.21, "quadrupole_splitting_mm_per_s": -0.87, "Vzz_1e21_V_per_m2": -5.19, "asymmetry": 0.74, "Vzz_axis": "at right angles to c"}}, "mean_isomer_shift_mm_per_s": -0.13}, "ground_state": {"method": "r²SCAN", "program": "dft", "energy_above_hull_meV_per_atom": 0, "magnetic_order": "none"}, "notes_on_the_results": {"notes": ["The parameters are for atoms at rest. Velocities are for the γ ray of 73 keV. The splitting has the sign of eQVzz, for the ground level's tabulated quadrupole moment Q of +751 mb (Stone, IAEA, INDC(NDS)-0833, 2021). A site's number counts its element's sites in the structure's order.", "At Ir2, a coarser mesh of k-points changes the quadrupole splitting by 0.08 mm/s.", "By Löwdin's projections in the DFT code, Ir1's d orbitals hold 7.89 electrons, and dxy + dx²−y² − (dxz + dyz)/2 − dz² is +0.12, with z along the axis of Vzz; Ir2's d orbitals hold 8.05 electrons, and dxy + dx²−y² − (dxz + dyz)/2 − dz² is +0.02, with z along the axis of Vzz. These counts move charge from anions to cations, so they compare only between sites with like neighbours, and to about 0.03 electron. A positive imbalance makes Vzz more positive, but uneven p orbitals, which aren't counted, often outweigh it.", "The isomer shift is against Ir metal, from the density at the nucleus by a straight line that is fitted to the measured shifts of 7 sites. So few sites make the known error itself unsure, and five of them are complex ions, which we calculated in salts of our own choice."]}, "run_times": {"this_property": ["r²SCAN single point with electric field gradients (20 atoms, 700 k-points): 3.7 min on 4 vCPUs (Intel Xeon).", "r²SCAN single point with electric field gradients on a coarser k-mesh as a check (20 atoms, 324 k-points): 35 s on 4 vCPUs (Intel Xeon).", "r²SCAN single point (20 atoms, 324 k-points): 18 s on 16 vCPUs (AMD EPYC).", "Together these used 22 vCPU-minutes."]}}